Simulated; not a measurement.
{"formula": "LaV4Fe8", "space_group": "I4/mmm", "property": "magnetocrystalline anisotropy and orbital moments", "method": {"name": "r²SCAN with spin–orbit coupling, in the projected form, by second variation, summed by tetrahedra, without the spins' canting", "program": "dft", "known_error": "On 20 ferromagnetic metals in our tests, given their measured structures and orders, it had the measured easy direction for 16 and the anisotropy constant within a factor of two for 10, but another order can reverse its sign. r²SCAN has no unique form for spins that can tilt. On 60 random magnets with small cells, in the DFT code but with smearing, older PAW data and coarser k-meshes, the spin–orbit part in its multicollinear form, which we trust less, differed from the projected form's by a median of 21%, and had the other sign for 6."}, "notes": ["The anisotropy is for 0 K, and includes the dipolar energy. We haven't tested the orbital moments against measurements.", "The remaining notes are on the crystal's structure and ground state.", "r²SCAN puts the magnetic metals Cr, Fe and Co too low in energy beside many of their compounds, so one that has been made can seem unstable, most of all where that element is among its competing phases.", "r²SCAN can give a metal moments that are too large, or that the real one lacks, and can choose the wrong order."], "structure": {"cell": {"a": 8.757, "c": 4.751}, "sites": [["La", "2a", 0, 0, 0], ["V", "8i", 0.36, 0, 0], ["Fe", "8f", 0.25, 0.25, 0.25], ["Fe", "8j", 0.267, 0.5, 0]], "relaxed_in": "r²SCAN", "starting_structure": "a guess, made by putting other elements into another crystal's structure, and relaxing or resizing it with learned potentials"}, "values": {"anisotropy_constant_MJ_per_m3": -0.38, "anisotropy_energy_meV_per_magnetic_atom": -0.036, "easy_plane_at_right_angles_to": "c", "direction_is_clear_of_the_k_point_error": true, "field_that_turns_it_out_of_the_plane_T": 1.4, "spin_magnetisation_T": 0.7, "orbital_moments_μB": {"spins along c": {"La": -0.014, "V": -0.033, "Fe1": 0.045, "Fe2": 0.054}, "spins along a": {"La": -0.006, "V": -0.03, "Fe1": 0.048, "Fe2": 0.049}}}, "ground_state": {"method": "r²SCAN", "program": "dft", "energy_above_hull_meV_per_atom": 133, "magnetic_order": "ferrimagnetic"}, "notes_on_the_results": {"notes": ["In the calculated order, spins are parallel out to 2.50 Å, and opposed in all of the Fe2–V pairs at 2.62 Å and in all at 2.64 Å. An element's sites are numbered as they come in the structure. The real crystal's pattern can be another.", "Spin–orbit coupling is added to the collinear state by second variation. In r²SCAN the spin moments within atomic spheres are La −0.32, V −1.44, Fe1 2.39, Fe2 2.60 μB. The magnetic atoms are taken to be those of V, Fe1 and Fe2.", "The spins lie in the plane at right angles to c. Along c they cost 0.0361 meV per magnetic atom more, so K = −0.381 MJ/m³, to within about 0.008 from the k-points and how they are summed.", "In meV per magnetic atom, the energy along a less that along c is made of −0.042 from spin–orbit coupling in second variation with smearing, −0.002 from removing the smearing and +0.008 from the dipolar fields between the atoms (without a sample's shape). Half the change in each element's spin–orbit energy is La −0.038, V +0.005, Fe −0.008. That splits what two elements cause together equally between them, and would add up to the first part if second order were exact.", "Orbital moments are means over a site's atoms, projected on orthogonalised (Löwdin) atomic orbitals, in second variation, and positive where parallel to the atom's spin.", "As a magnet it has no easy axis, and so no magnetic hardness.", "The dipolar part is summed over the spin density of the run without spin–orbit coupling. It leaves out each atom's field on itself, taking an atom to be all the points that lie nearest to it. With touching spheres as the atoms, it would be +0.007 meV per magnetic atom, in place of +0.008.", "In its projected form, r²SCAN sees the spin density only along the direction that is being tested, so a tilt of the spins away from that direction has no exchange field. Symmetry lets the spins cant when they lie along some of these directions. The projected form leaves out the energy of that canting, which can exceed the whole anisotropy, and reverse its sign.", "The finest k-mesh has 2,880 points. The directions' energies are summed on it by tetrahedra, which have no smearing but converge more slowly with the k-mesh. The density, the spin and orbital moments and the elements' shares have a Gaussian smearing of 0.1 eV. The PAW data and the cutoff, of 561 eV, are the defaults of the DFT code."]}, "run_times": {"this_property": ["r²SCAN single point (13 atoms, 360 k-points, spin-polarised): 24 s on 8 vCPUs (Intel Xeon).", "NumPy and SciPy, dipolar sum over the spin density: 5 s on 8 vCPUs (Intel Xeon).", "r²SCAN single point with force-theorem magnetic anisotropy, continued from the converged state (13 atoms, 360 k-points, 2,880-point k-mesh for the non-self-consistent bands, spin-polarised): 3.3 min on 8 vCPUs (Intel Xeon).", "Together these used 30 vCPU-minutes."]}}